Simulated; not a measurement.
{"formula": "Li4GaRh3O8", "space_group": "R-3m", "property": "effective masses", "method": {"name": "r²SCAN without spin–orbit coupling or phonons, as the bare bands' conductivity masses, averaged over each edge's carriers at 300 K", "program": "The DFT code and BoltzTraP2 26.3.1", "known_error": "We have no test on the edges of a gap that may lie between d levels, whose masses depend strongly on the functional."}, "notes": ["A carrier's mass is the harmonic mean over directions.", "The distance to the next band is the least at one k-point, among the states within 0.1 eV of the edge.", "The calculated cell is nearly 4 copies of a smaller one. That folds the bands, so the next band can be the same one, brought from another wavevector.", "The remaining notes are on the crystal's structure and ground state.", "In our tests on compounds of Rh, Ir, Pd, Pt or Au with oxygen or a halogen, the gap in r²SCAN was typically 30 to 50% narrower than HSE06's, which may itself be too wide."], "caution": "Some of these results are doubtful; see the notes after them.", "structure": {"cell": {"a": 6.01, "c": 14.204}, "sites": [["Li", "3a", 0, 0, 0], ["Li", "9e", 0.5, 0, 0], ["Ga", "3b", 0, 0, 0.5], ["Rh", "9d", 0.5, 0, 0.5], ["O", "6c", 0, 0, 0.2433], ["O", "18h", 0.1621, 0.8379, 0.5761]], "relaxed_in": "r²SCAN", "starting_structure": "a calculated one from the Alexandria database"}, "values": {"electron_mass_mₑ": 1.2, "electron_masses_by_direction_mₑ": {"in the ab plane": 1.0, "along c": 1.9}, "electron_density_of_states_mass_mₑ": 2.6, "effective_density_of_conduction_states_at_300_K_per_cm3": 1e+20, "distance_to_the_next_conduction_band_eV": 0.19, "hole_mass_mₑ": 2.7, "hole_masses_by_direction_mₑ": {"in the ab plane": 2.2, "along c": 4.5}, "hole_density_of_states_mass_mₑ": 5.8, "effective_density_of_valence_states_at_300_K_per_cm3": 3.5e+20, "distance_to_the_next_valence_band_eV": 0.12}, "ground_state": {"method": "r²SCAN", "program": "dft", "energy_above_hull_meV_per_atom": 2, "magnetic_order": "none"}, "notes_on_the_results": {"notes": ["The gap of these bands, 1.86 eV, is well under HSE06's with spin–orbit coupling, 3.37, but HSE06 can overstate the gaps of such compounds, so either may be the nearer."]}, "run_times": {"this_property": ["r²SCAN single point with band energies (16 atoms, 4×4×4 k-mesh, bands at 44 k-points): 7 s on 4 vCPUs (AMD EPYC).", "r²SCAN single point with band energies, 4 runs (16 atoms, 4×4×4 k-mesh): from 7 s (bands at 224 k-points) to 18 s (bands at 320 k-points) on 16 vCPUs (Intel Xeon), summing to 50 s.", "BoltzTraP2, band interpolation and Boltzmann transport (16 atoms, 8 bands, 464 irreducible k-points): 8 s on 4 vCPUs (AMD EPYC).", "Together these used 14 vCPU-minutes."]}}